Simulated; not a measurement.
{"material": "C49-TiSi₂ on F-terminated diamond(001)", "family": "contacts to diamond", "design": {"semiconductor": "diamond", "face": "(001)", "contact": "C49-TiSi2", "termination": "F"}, "name": "C49-TiSi₂ on F-terminated diamond(001)", "semiconductor": "diamond", "semiconductor_face": "(001)", "contact": "C49-TiSi2", "contact_structure": "C49", "contact_space_group": "Cmcm", "spin": "none, so any magnetic order is left out", "terminating_element": "F", "segregated_element": null, "method": "Periodic cells of alternating semiconductor and contact, each with two interfaces and its own orientation of the contact, which takes the strain. The learned potential PET-MAD chose each cell's endings and arrangement. Our DFT code then relaxed all but the semiconductor's middle in r²SCAN (PAW, 480 eV). A barrier joins r²SCAN's Fermi level to the bulk's HSE06 band edges through the electrostatic potential in that middle, with spin–orbit coupling in the valence edge. It and the interface energy are means of the cell's two interfaces. The interface energy is against the bulk semiconductor and the strained contact, whose strain energy is the learned potential's, at the chemical potentials given, which are in the middle of any range that is left free, and against the pure element for any added atoms. That with no reservoir has each cell at the potentials that favour it least, of those that the two crystals allow. A relaxation has settled once its forces are under 0.12 eV/Å and the next step promises under 0.03 eV, or once they are under 0.35 eV/Å and two steps have gained under 0.03 eV.", "check_against_measurements": {"summary": "This method failed its comparison with measurements on such contacts. Against published hole barriers of 38 contacts on bare or terminated diamond, it was 0.62 eV off (root mean square), and 0.31 eV too high on average. The difference between two contacts or terminations was 0.66 eV off, which ties with the 0.67 eV of predicting none. Compounds and interface energies are unchecked. That comparison came before terminated faces were made to keep their order, and a rerun of most of those cases was no better. The calculated gap is 5.30 eV, against a measured 5.47 (as quoted by Baumann and Nemanich, Journal of Applied Physics 83, 2072, 1998). So these values are this method's, and aren't known to be a real contact's.", "properties": {}}, "notes": ["with one cell, the barrier is that of the arrangement found, and another search could give a different one", "the interface energy includes the added atoms' binding, against their own gas or crystal, so it can be negative", "every interface is clean and at 0 K; the search lets the outer 3 to 4 Å of each crystal mix, which for a reactive metal can take up most or all of the contact, as that may be only 11 Å thick", "the search is short and can miss the lowest arrangement, and the barriers have no image lowering or band bending", "the k-mesh is shifted to leave out the zone's centre, so states at a band's very edge aren't sampled; a negative barrier means that the Fermi level lies in the band, and its size is rough", "VASP supplied the band edges' small steps from the k-mesh to the true extrema, and the spin–orbit shift", "each face has one terminating atom for each of its outer atoms, and the search favoured arrangements that keep that layer on it under the contact"], "electron_barrier_eV": 0.66, "hole_barrier_eV": 4.64, "hse06_band_gap_eV": 5.3, "interface_energy_J_per_m2": -2.72, "interface_energy_with_no_reservoir_J_per_m2": -2.19, "values_are": "means over the cells", "cells_without_a_result": 0, "barrier_standard_error_eV": 0.23, "barrier_standard_error_is": "from the 0.23 eV by which such a contact's cells usually scatter", "chemical_potentials_against_the_elements_eV": {"C": 0.0, "Ti": -0.83, "Si": -0.41}, "cells": [{"contact_face": "(010)", "contact_strains_percent": [1.0, -0.1], "area_angstrom2": 25.4, "formula": "C88F8Si20Ti12", "electron_barrier_eV": 0.66, "hole_barrier_eV": 4.64, "interface_energy_J_per_m2": -2.72, "k_mesh": [6, 6, 1], "largest_force_eV_per_angstrom": 0.218, "relaxation_settled": true, "thickest_mixed_layer_angstrom": 0.0, "contact_atoms": 32, "contact_atoms_over_3.6_angstrom_from_the_semiconductors": 32, "structure_from_the_learned_potential": {"lattice_angstrom": [[5.035, 0.0, 0.0], [0.0, 5.035, 0.0], [0.001, -1.266, 42.058]], "species": ["Ti", "Ti", "Si", "Si", "Si", "Si", "Ti", "Ti", "F", "F", "F", "F", "C", "C", "C", "C", "C", "C", "C", "C", "C", "C", "C", "C", "C", "C", "C", "C", "C", "C", "C", "C", "C", "C", "C", "C", "C", "C", "C", "C", "C", "C", "C", "C", "C", "C", "C", "C", "C", "C", "C", "C", "C", "C", "C", "C", "C", "C", "C", "C", "C", "C", "C", "C", "C", "C", "C", "C", "C", "C", "C", "C", "C", "C", "C", "C", "C", "C", "C", "C", "C", "C", "C", "C", "C", "C", "C", "C", "C", "C", "C", "C", "C", "C", "C", "C", "C", "C", "C", "C", "F", "F", "F", "F", "Ti", "Ti", "Si", "Si", "Si", "Si", "Ti", "Ti", "Si", "Si", "Si", "Si", "Ti", "Ti", "Si", "Si", "Si", "Si", "Ti", "Ti", "Si", "Si", "Si", "Si"], "cartesian_positions_angstrom": [[1.251, 0.01, -16.118], [3.768, 2.528, -16.118], [3.768, 0.011, -15.458], [1.249, 2.529, -15.457], [2.505, 3.799, -13.845], [5.032, 1.26, -13.844], [2.514, 1.287, -13.46], [5.022, 3.772, -13.457], [2.526, 1.289, -11.04], [0.012, 3.749, -11.037], [0.011, 1.204, -10.947], [2.525, 3.843, -10.946], [0.003, 3.316, -9.699], [2.526, 1.729, -9.701], [5.044, 1.709, -9.676], [2.522, 3.337, -9.684], [3.78, 3.706, -8.906], [1.271, 1.344, -8.905], [3.786, 1.343, -8.907], [1.265, 3.706, -8.906], [3.782, 5.042, -8.09], [1.265, 0.007, -8.089], [3.779, 2.527, -7.915], [1.264, 2.524, -7.914], [2.523, 5.043, -7.161], [5.043, 0.009, -7.161], [2.521, 2.523, -7.06], [0.005, 2.525, -7.062], [0.005, 3.798, -6.22], [2.521, 1.252, -6.222], [2.522, 3.797, -6.223], [0.003, 1.255, -6.221], [1.263, 3.791, -5.335], [1.264, 1.246, -5.335], [3.779, 3.793, -5.334], [3.781, 1.249, -5.334], [1.261, 2.52, -4.451], [3.777, 2.522, -4.452], [1.257, -0.001, -4.44], [3.776, 5.038, -4.442], [2.518, 2.518, -3.561], [2.518, 0.0, -3.561], [0.0, 2.518, -3.561], [0.0, 0.0, -3.561], [2.518, 3.777, -2.67], [2.518, 1.259, -2.67], [0.0, 3.777, -2.67], [0.0, 1.259, -2.67], [3.777, 1.259, -1.78], [3.777, 3.777, -1.78], [1.259, 1.259, -1.78], [1.259, 3.777, -1.78], [3.777, 2.518, -0.89], [3.777, 5.036, -0.89], [1.259, 2.518, -0.89], [1.259, 5.036, -0.89], [0.0, 0.0, 0.0], [0.0, 2.518, 0.0], [2.518, 0.0, 0.0], [2.518, 2.518, 0.0], [0.0, 1.259, 0.89], [0.0, 3.777, 0.89], [2.518, 1.259, 0.89], [2.518, 3.777, 0.89], [1.259, 3.777, 1.78], [1.259, 1.259, 1.78], [3.777, 3.777, 1.78], [3.777, 1.259, 1.78], [1.259, 0.0, 2.67], [1.259, 2.518, 2.67], [3.777, 0.0, 2.67], [3.777, 2.518, 2.67], [2.518, 2.518, 3.561], [2.518, 0.0, 3.561], [5.036, 2.518, 3.561], [5.036, 0.0, 3.561], [2.518, 3.788, 4.453], [5.038, 3.791, 4.453], [2.519, 1.248, 4.45], [5.035, 1.245, 4.453], [1.26, 3.788, 5.343], [1.26, 1.242, 5.338], [3.779, 3.792, 5.341], [3.776, 1.248, 5.34], [1.258, 2.511, 6.18], [3.782, 2.522, 6.178], [1.262, 0.001, 6.279], [3.777, 5.037, 6.275], [0.0, 2.515, 7.039], [2.521, 2.52, 7.037], [5.036, -0.002, 7.205], [2.519, 5.037, 7.204], [2.524, 1.334, 8.023], [0.005, 3.701, 8.024], [5.036, 1.333, 8.022], [2.519, 3.705, 8.023], [1.262, 1.698, 8.795], [3.782, 3.338, 8.799], [3.782, 1.723, 8.82], [1.261, 3.308, 8.811], [1.259, 1.186, 10.049], [3.779, 3.84, 10.061], [1.262, 3.738, 10.15], [3.778, 1.302, 10.16], [1.248, 3.758, 12.566], [3.774, 1.272, 12.569], [1.257, 1.247, 12.952], [3.766, 3.785, 12.952], [2.509, 2.519, 14.57], [5.027, 0.001, 14.571], [5.026, 2.518, 15.222], [2.508, 0.0, 15.222], [1.25, 3.778, 17.188], [3.769, 1.26, 17.188], [3.768, 3.779, 17.211], [1.252, 1.262, 17.211], [2.51, 2.518, 19.184], [5.028, 0.0, 19.184], [2.509, 0.001, 19.794], [5.027, 2.519, 19.794], [1.25, 3.779, 21.378], [3.768, 1.261, 21.378], [1.25, 1.26, 21.978], [3.767, 3.778, 21.978], [5.029, 0.003, 23.952], [2.51, 2.521, 23.952], [2.512, 0.004, 23.975], [5.029, 2.522, 23.975]]}, "structure_relaxed_in_r2scan": {"lattice_angstrom": [[5.035, 0.0, 0.0], [0.0, 5.035, 0.0], [-0.01, -1.269, 43.847]], "species": ["Ti", "Ti", "Si", "Si", "Si", "Si", "Ti", "Ti", "F", "F", "F", "F", "C", "C", "C", "C", "C", "C", "C", "C", "C", "C", "C", "C", "C", "C", "C", "C", "C", "C", "C", "C", "C", "C", "C", "C", "C", "C", "C", "C", "C", "C", "C", "C", "C", "C", "C", "C", "C", "C", "C", "C", "C", "C", "C", "C", "C", "C", "C", "C", "C", "C", "C", "C", "C", "C", "C", "C", "C", "C", "C", "C", "C", "C", "C", "C", "C", "C", "C", "C", "C", "C", "C", "C", "C", "C", "C", "C", "C", "C", "C", "C", "C", "C", "C", "C", "C", "C", "C", "C", "F", "F", "F", "F", "Ti", "Ti", "Si", "Si", "Si", "Si", "Ti", "Ti", "Si", "Si", "Si", "Si", "Ti", "Ti", "Si", "Si", "Si", "Si", "Ti", "Ti", "Si", "Si", "Si", "Si"], "cartesian_positions_angstrom": [[1.257, 0.007, -17.111], [3.776, 2.523, -17.111], [3.774, 0.005, -16.389], [1.259, 2.525, -16.389], [2.513, 3.787, -14.608], [5.038, 1.261, -14.617], [2.52, 1.27, -14.498], [5.03, 3.778, -14.498], [2.513, 1.252, -10.989], [0.004, 3.786, -10.988], [0.006, 1.257, -10.987], [2.513, 3.785, -10.993], [-0.003, 3.331, -9.719], [2.515, 1.709, -9.72], [5.033, 1.709, -9.719], [2.515, 3.33, -9.726], [3.772, 3.698, -8.916], [1.257, 1.337, -8.914], [3.773, 1.338, -8.914], [1.258, 3.701, -8.917], [3.776, 5.035, -8.108], [1.258, 0.0, -8.103], [3.776, 2.518, -7.928], [1.259, 2.52, -7.931], [2.519, 5.037, -7.177], [5.033, 0.002, -7.177], [2.517, 2.521, -7.072], [0.001, 2.521, -7.072], [-0.001, 3.794, -6.228], [2.518, 1.247, -6.232], [2.516, 3.793, -6.23], [0.001, 1.247, -6.23], [1.258, 3.793, -5.338], [1.26, 1.246, -5.34], [3.775, 3.793, -5.338], [3.776, 1.246, -5.342], [1.259, 2.518, -4.456], [3.776, 2.518, -4.456], [1.258, 0.002, -4.444], [3.777, 5.039, -4.444], [2.518, 2.518, -3.561], [2.518, 0.0, -3.561], [0.0, 2.518, -3.561], [0.0, 0.0, -3.561], [2.518, 3.777, -2.67], [2.518, 1.259, -2.67], [0.0, 3.777, -2.67], [0.0, 1.259, -2.67], [3.777, 1.259, -1.78], [3.777, 3.777, -1.78], [1.259, 1.259, -1.78], [1.259, 3.777, -1.78], [3.777, 2.518, -0.89], [3.777, 5.036, -0.89], [1.259, 2.518, -0.89], [1.259, 5.036, -0.89], [0.0, 0.0, 0.0], [0.0, 2.518, 0.0], [2.518, 0.0, 0.0], [2.518, 2.518, 0.0], [0.0, 1.259, 0.89], [0.0, 3.777, 0.89], [2.518, 1.259, 0.89], [2.518, 3.777, 0.89], [1.259, 3.777, 1.78], [1.259, 1.259, 1.78], [3.777, 3.777, 1.78], [3.777, 1.259, 1.78], [1.259, 0.0, 2.67], [1.259, 2.518, 2.67], [3.777, 0.0, 2.67], [3.777, 2.518, 2.67], [2.518, 2.518, 3.561], [2.518, 0.0, 3.561], [5.036, 2.518, 3.561], [5.036, 0.0, 3.561], [2.519, 3.79, 4.451], [5.036, 3.79, 4.449], [2.52, 1.246, 4.451], [5.036, 1.246, 4.451], [1.259, 3.788, 5.337], [1.26, 1.246, 5.339], [3.779, 3.788, 5.337], [3.778, 1.245, 5.34], [1.26, 2.517, 6.179], [3.776, 2.518, 6.177], [1.26, -0.002, 6.281], [3.778, 5.034, 6.28], [-0.001, 2.518, 7.03], [2.519, 2.519, 7.032], [5.036, -0.005, 7.206], [2.52, 5.033, 7.206], [2.52, 1.336, 8.013], [-0.001, 3.696, 8.018], [5.033, 1.334, 8.011], [2.517, 3.698, 8.019], [1.258, 1.704, 8.812], [3.776, 3.329, 8.825], [3.777, 1.708, 8.82], [1.258, 3.325, 8.825], [1.257, 1.257, 10.082], [3.779, 3.779, 10.096], [1.256, 3.775, 10.099], [3.776, 1.273, 10.1], [1.244, 3.768, 13.379], [3.769, 1.26, 13.378], [1.251, 1.251, 13.502], [3.762, 3.777, 13.502], [2.507, 2.514, 15.273], [5.024, -0.004, 15.272], [5.024, 2.514, 15.986], [2.506, -0.004, 15.986], [1.248, 3.773, 17.956], [3.766, 1.255, 17.956], [3.765, 3.773, 17.973], [1.248, 1.255, 17.973], [2.507, 2.514, 19.992], [5.024, -0.004, 19.993], [2.506, -0.004, 20.563], [5.024, 2.514, 20.563], [1.248, 3.773, 22.168], [3.765, 1.255, 22.168], [1.248, 1.255, 22.734], [3.765, 3.772, 22.734], [5.024, -0.004, 24.756], [2.506, 2.514, 24.757], [2.507, -0.004, 24.771], [5.024, 2.514, 24.771]]}}], "notes_on_the_results": {"notes": ["the search could add or remove atoms at the chemical potentials given, as if from a reservoir, and the interface energy includes what that gained; had the two crystals been their only source, with pure elements left over, the same cells would give −2.19 J/m², or less if those elements reacted in turn"]}, "run_times": ["structure search with the learned potential PET-MAD (128 atoms): 667 s on 16 vCPUs (Intel Xeon).", "r²SCAN relaxation in our DFT code (128 atoms): 669 s on 16 vCPUs (AMD EPYC).", "r²SCAN single point in our DFT code (128 atoms): 408 s on 16 vCPUs (Intel Xeon)."]}